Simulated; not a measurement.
{"formula": "Ru5PtAl6", "space_group": "Immm", "property": "orbital make-up of the electronic states", "method": {"name": "r²SCAN, with Löwdin's projections of the states", "program": "our DFT code", "known_error": "In our tests on 61 crystals, our DFT code and VASP agreed within 0.05 eV on a centre and 1 point on a share nine times in ten, but another choice of orbitals often changes a share by 10 to 60% of itself, and typically moves a centre by 0.1 eV, or by 0.3 for an early metal's d and 0.7 for a metal's p."}, "notes": ["Our DFT code projects the states on free atoms' orbitals, made orthogonal by Löwdin's method, and our own script averages over energy, so counts and shares are approximate.", "A shell's centre is the mean energy of the middle 80% of its filled states, over all its element's atoms, and its marks are the means around their 10% and 90% points. Its count includes its share of the bonds, so a formally empty shell has one too.", "Energies are from the Fermi level, and states are counted down to −12 eV, or −17 for Al 3p. A shell may have gaps between its marks, so its centre is a mean and needn't be a level. Weight in a distant band can pull a mark far out, and the centre too.", "Densities of states are of both spins, and are converged to about 5%, except beside narrow peaks and in dips. Those at the Fermi level are averaged over about 0.1 eV, so beside a steep edge they take in its tail.", "The rest of the states lies in shells that aren't named, such as most elements' outer s, or in no orbital, as between the atoms. Most metals' empty p shells aren't projected on, so their neighbours' counts and shares take in part of that weight.", "These states are calculated without spin–orbit coupling, which would split Pt 5d."], "structure": {"cell": {"a": 4.226, "b": 5.981, "c": 12.669}, "sites": [["Ru", "2a", 0, 0, 0], ["Ru", "4i", 0, 0, 0.338], ["Ru", "4j", 0.5, 0, 0.1679], ["Pt", "2d", 0.5, 0, 0.5], ["Al", "4h", 0, 0.2613, 0.5], ["Al", "8l", 0, 0.2442, 0.1702]], "relaxed_in": "r²SCAN", "starting_structure": "a calculated one from the Alexandria database"}, "values": {"filled_shells": {"Ru 4d": {"electrons_per_atom": 7.6, "centre_eV": -2.08, "lower_mark_eV": -4.9, "upper_mark_eV": -0.5}, "Pt 5d": {"electrons_per_atom": 9.0, "centre_eV": -4.12, "lower_mark_eV": -6.2, "upper_mark_eV": -1.7}, "Al 3p": {"electrons_per_atom": 2.0, "centre_eV": -3.87, "lower_mark_eV": -7.4, "upper_mark_eV": -1.0}}, "states_at_the_fermi_level_per_eV_per_atom": 0.64, "mean_states_per_eV_per_atom_in_ranges_from_the_fermi_level": {"−1.5 to 0 eV": 1.09, "−0.3 to 0 eV": 0.85, "0 to 0.3 eV": 0.37, "0 to 1.5 eV": 0.2}, "shares_at_the_fermi_level_percent": {"Ru 4d": 81, "Al 3p": 11, "Pt 5d": 3, "the rest": 5}, "states_at_the_fermi_level_per_eV_per_atom_of_its_element": {"Ru 4d": 1.24, "Pt 5d": 0.26, "Al 3p": 0.14}}, "ground_state": {"method": "r²SCAN", "program": "our DFT code", "energy_above_hull_meV_per_atom": 4, "magnetic_order": "none"}, "notes_on_the_results": {"notes": ["Within 1.5 eV of the Fermi level the density of states, per eV and atom and averaged over about 0.1 eV, is highest (1.52) at −1.10 eV. It stays above half of that from −1.53 to −0.08 eV, which reaches beyond those 1.5 eV. Within 1.5 eV of the Fermi level it is lowest (0.12) at +1.45 eV."]}, "run_times": {"this_property": ["Our DFT code, r²SCAN single point with density of states (12 atoms, 9×9×9 k-mesh, 16×16×16 k-mesh for the density of states): 37 s on 16 vCPUs (AMD EPYC)."]}}